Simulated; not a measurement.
{"formula": "YCoO3", "space_group": "Pnma", "property": "relaxed structure and formation energy", "method": {"name": "r²SCAN", "program": "dft", "known_error": "On oxides and halides in our tests, it missed measured formation enthalpies by 0.07 eV per atom and volumes by 1% on average. Its competing phases and elements may have used any of our builds. Put on one zero, their energies agreed within 0.13 meV per atom in nine of ten, but about one magnetic run in fifty ended in another state."}, "notes": ["A learned potential took the relaxation's first steps, and DFT finished it. No distortion of lower symmetry was looked for, except any that an order of spins or orbitals brings, so the crystal may be unstable against one.", "The hull is built from a list of measured and predicted phases of these elements, in the same method. Most of those were relaxed by a learned potential and then loosely by DFT, which in a few left the potential's cell as it was.", "In our tests the cohesive energies of 22 transition metals missed by 0.4 eV per atom on average, and a compound carries its elements' errors in proportion.", "A label such as O1 counts that element's sites, in the structure's order.", "A real form can lie above another if it is made at high pressure or temperature. DFT can also misrank two forms, as r²SCAN puts rutile above anatase, and hcp Co above bcc."], "values": {"formation_energy_eV_per_atom": -2.609, "energy_above_hull_meV_per_atom": 14, "cohesive_energy_eV_per_atom": 6.08, "band_gap_eV": 1.02, "gap_is_direct": true, "least_direct_gap_eV": 1.02, "density_g_per_cm3": 6.37, "volume_Å3_per_atom": 10.22, "magnetic_order": "none", "dimensions_of_bonding": 3, "is_polar": false, "nearest_neighbours_Å": {"Co–O": 1.91, "Y–O": 2.22}, "neighbours": {"Y": "8 O at 2.22 to 2.55 Å [1 more O at 3.01 Å]", "Co": "6 O (2 at 1.91 and 4 at 1.94 Å) [CoO₆ octahedron]", "O1": "2 Co at 1.91 Å (149° apart) and 2 Y at 2.22 and 2.27 Å", "O2": "2 Co at 1.94 Å (148° apart) and 3 Y (1 at 2.27, 1 at 2.43 and 1 at 2.55 Å)"}, "shortest_distances_of_other_pairs_Å": {"Y–Co": 2.97, "Y–Y": 3.6, "Co–Co": 3.68}, "lowest_mixture_of_other_formulas": [{"formula": "YCo3O6", "space_group": "C2/m", "share_of_atoms": 0.667, "formation_energy_eV_per_atom": -1.964, "structure_is_by_analogy": true}, {"formula": "Y2O3", "space_group": "Ia-3", "share_of_atoms": 0.333, "formation_energy_eV_per_atom": -3.871, "structure_is_from": "the Materials Project"}], "energy_above_that_mixture_meV_per_atom": -9}, "structure": {"cell": {"a": 5.413, "b": 7.358, "c": 5.131}, "sites": [["Y", "4c", 0.0697, 0.25, 0.4816], ["Co", "4a", 0, 0, 0], ["O", "4c", 0.4739, 0.25, 0.5968], ["O", "8d", 0.2, 0.5488, 0.6945]], "relaxed_in": "r²SCAN", "before_relaxation": {"source": "a calculated one from the Materials Project", "space_group": "Pnma", "cell": {"a": 5.43, "b": 7.366, "c": 5.146}, "sites": [["Y", "4c", 0.0694, 0.25, 0.4817], ["Co", "4a", 0, 0, 0], ["O", "4c", 0.4722, 0.25, 0.5976], ["O", "8d", 0.2005, 0.5494, 0.6941]]}}, "notes_on_the_results": {"notes": ["Through its 8 O, Y shares faces with 2 Co, edges with 4 Y and 4 Co, and corners with 6 Y and 2 Co. Through its 6 O, Co shares faces with 2 Y, edges with 4 Y, and corners with 2 Y and 6 Co (Co–O–Co 148 to 149°).", "The formation energy is relative to hcp Y (ferromagnetic in r²SCAN, unlike the real metal; the moments lower that metal by about 40 meV per Y atom), ferromagnetic fcc Co (lower in r²SCAN than its usual form) and O₂ molecules.", "The crystal lies 14 meV per atom above another structure of this formula, one from our own calculations in space group P2_1/m. That structure has a formation energy of −2.623 eV per atom and 11.3 Å³ per atom, and is listed with 20 atoms in its primitive cell. On its own mesh of k-points, that structure's gap is 1.8 eV in r²SCAN.", "The relaxed crystal is itself among the listed phases, one from the Materials Project, and the Materials Project or the COD lists a sample in its space group.", "This is the lowest state found from six collinear starts. With the two compared states relaxed and with the full k-points, this state lies 263 meV per Co below parallel spins.", "The band gap is direct, at Γ.", "At its size, the gap in r²SCAN is typically 20 to 40% too narrow, by our tests, and can be under half the real one."]}, "run_times": {"relaxation_and_ground_state": ["r²SCAN single point, 5 runs (20 atoms): from 6 s (36 k-points, light settings) to 49 s (90 k-points, spin-polarised, light settings) on 4 vCPUs (AMD EPYC), summing to 2.7 min.", "r²SCAN single point, 6 runs (spin-polarised): from 12 s (20 atoms, 90 k-points, light settings) to 49 s (40 atoms, 36 k-points, light settings) on 16 vCPUs (AMD EPYC), summing to 2.5 min.", "r²SCAN relaxation, 5 runs (20 atoms): from 15 s (200 k-points, 5 steps) to 59 s (200 k-points, spin-polarised, 11 steps) on 16 vCPUs (AMD EPYC), summing to 3.2 min.", "r²SCAN single point with band energies (20 atoms, 54 k-points, bands at 80 k-points): 8 s on 16 vCPUs (AMD EPYC).", "r²SCAN single point with band energies (20 atoms, 54 k-points, bands at 24 k-points): 12 s on 4 vCPUs (AMD EPYC).", "Together these used 1.7 vCPU-hours."]}}